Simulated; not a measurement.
{"formula": "U(PO4)Cl", "space_group": "Cmcm", "property": "Bader charges", "method": {"name": "r²SCAN+U (U = 1 eV on uranium), with Bader's analysis of the density", "program": "our DFT code", "known_error": "In our tests on over 100 crystals, our DFT code's and VASP's mean charges of an element differed by 0.01 e in the median, and by about 0.3 e at most, in perchlorates, where our DFT code's match a calculation with all the electrons."}, "notes": ["A Bader charge is not an oxidation state: in a salt it's usually smaller, and in an alloy it also counts how the atoms share the space.", "Our own script averages the atoms' charges, and gives any maximum of the density on a bond between two like atoms of a non-metal or metalloid to those atoms.", "The values leave out spin–orbit coupling.", "The remaining notes are on the crystal's structure and ground state.", "The ground state's moments on uranium are the spins alone, without the orbital moments that spin–orbit coupling brings. The real moments on uranium, and their order, may be quite different, or they may vanish.", "An order of f orbitals can distort a crystal far more here than it really does.", "In our tests on UO₂, CeO₂ and CeF₃, the gap in r²SCAN+U was about 1 to 3 eV too narrow (against the measured gaps in Chen and Kaltsoyannis, J. Phys. Chem. C 126, 11426, 2022; Lukens et al., Chemical Science, 2023; and Itoh et al., Journal of Luminescence, 2009).", "With spin–orbit coupling a gap in r²SCAN+U is usually too narrow, so it needn't be nearer the real one than the gap without.", "r²SCAN+U can choose the wrong magnetic order, or give one to a crystal that really has none."], "caution": "The crystal's structure or ground state is in some doubt; see the notes after the results.", "values": {"mean_charges_e": {"U": 2.76, "P": 3.9, "O": -1.49, "Cl": -0.68}, "mean_basin_volumes_Å3": {"U": 16.9, "P": 2.8, "O": 15.2, "Cl": 28.0}}, "structure": {"cell": {"a": 5.257, "b": 11.809, "c": 7.02}, "sites": [["U", "4c", 0, 0.0933, 0.25], ["P", "4c", 0, 0.8127, 0.25], ["O", "8f", 0, 0.1046, 0.5775], ["O", "8g", 0.2381, 0.7402, 0.25], ["Cl", "4c", 0, 0.5059, 0.25]], "relaxed_in": "r²SCAN+U (U = 1 eV on uranium)", "starting_structure": "a calculated one from the Open Quantum Materials Database"}, "ground_state": {"method": "r²SCAN+U", "program": "our DFT code", "energy_above_hull_meV_per_atom": 0, "magnetic_order": "ferromagnetic", "kind_of_order_is_decided_in_this_method": false}, "notes_on_the_results": {"notes": ["The remaining notes are on the crystal's structure and ground state.", "The magnetic order is undecided, since the lowest states are too close to rank with confidence.", "The gap depends on the order: in r²SCAN+U and on the same k-points, another state, with opposed spins and no net moment, has a gap that is 0.14 eV wider.", "An order of the f orbitals strains the crystal by up to 1.1% and shifts atoms by up to 0.06 Å, which is averaged out in the structure that is given."]}, "run_times": {"this_property": ["Our DFT code, r²SCAN+U single point with Bader charges (14 atoms, 192 k-points, spin-polarised): 35 s on 16 vCPUs (AMD EPYC)."]}}